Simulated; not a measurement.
{"formula": "Ti3Zn5", "space_group": "Cmmm", "property": "a calculation that gave no result", "of": {"calculation": "the spins' linear response", "settings": {"transition": "Néel", "functional": "r2SCAN"}}, "method": {"name": "the spins' linear response, for the crystal as relaxed in r²SCAN", "program": "dft"}, "notes": ["The remaining notes are on the crystal's structure and ground state.", "r²SCAN can give a metal moments that are too large, or that the real one lacks, and can choose the wrong order."], "structure": {"cell": {"a": 7.886, "b": 7.815, "c": 3.917}, "sites": [["Ti", "2a", 0, 0, 0], ["Ti", "4j", 0, 0.2503, 0.5], ["Zn", "2b", 0.5, 0, 0], ["Zn", "4e", 0.25, 0.25, 0], ["Zn", "4h", 0.2486, 0, 0.5]], "relaxed_in": "r²SCAN", "starting_structure": "a calculated one from the Alexandria database"}, "ground_state": {"method": "r²SCAN", "program": "dft", "energy_above_hull_meV_per_atom": 83, "magnetic_order": "antiferromagnetic"}, "notes_on_the_results": {"notes": ["The calculation in r²SCAN gave no ordering temperature. The response couldn't be completed, as happens where a moment dies on the finer mesh or the state is unstable, so there are no values."]}, "run_times": {"this_calculation": ["r²SCAN single point (16 atoms, 72 k-points, spin-polarised, light settings): 13 s on 16 vCPUs (Intel Xeon).", "r²SCAN single point with exchange couplings, stopped by an error (16 atoms, 400 k-points, spin-polarised): 7.2 min on 16 vCPUs (Intel Xeon).", "Together these used 2.0 vCPU-hours."]}}